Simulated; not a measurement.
{"formula": "Cs3Ag(PO4)2", "space_group": "C2/m", "property": "electric field gradients and quadrupole couplings", "method": {"name": "r²SCAN", "program": "dft", "known_error": "In our tests on 74 crystals, 83 quadrupole couplings of various elements lay typically 10% from the measured ones, and within 25% four times in five, though small ones can be far off."}, "notes": ["The gradients are for atoms at rest. Vzz is the tensor's principal value of largest size. A coupling is the size of eQVzz/h, for the isotope's tabulated quadrupole moment Q (Stone, IAEA, INDC(NDS)-0833, 2021). A site's number counts its element's sites in the structure's order.", "The remaining notes are on the crystal's structure and ground state.", "In our tests on oxides and fluorides of Cu or Ag that is beyond divalent, the gap in r²SCAN was typically 45 to 65% narrower than HSE06's, which may itself be too wide."], "values": {"sites": {"Cs1": {"Vzz_1e21_V_per_m2": 20.1, "asymmetry": 0.45, "isotope": "133Cs", "quadrupole_coupling_size_MHz": 1.67, "highest_NQR_line_MHz": 0.35}, "Cs2": {"Vzz_1e21_V_per_m2": -5.36, "asymmetry": 0.36, "isotope": "133Cs", "quadrupole_coupling_size_MHz": 0.445, "highest_NQR_line_MHz": 0.094}, "Ag": {"Vzz_1e21_V_per_m2": 1.62, "asymmetry": 0.64}, "P": {"Vzz_1e21_V_per_m2": -4.22, "asymmetry": 0.62}, "O1": {"Vzz_1e21_V_per_m2": 7.3, "asymmetry": 0.12, "Vzz_axis": "towards a neighbouring P", "isotope": "17O", "quadrupole_coupling_size_MHz": 4.52, "highest_NQR_line_MHz": 1.35}, "O2": {"Vzz_1e21_V_per_m2": 7.06, "asymmetry": 0.18, "Vzz_axis": "towards a neighbouring P", "isotope": "17O", "quadrupole_coupling_size_MHz": 4.37, "highest_NQR_line_MHz": 1.3}, "O3": {"Vzz_1e21_V_per_m2": 12.3, "asymmetry": 0.78, "Vzz_axis": "at 35° to its shortest bond (to P)", "isotope": "17O", "quadrupole_coupling_size_MHz": 7.59, "highest_NQR_line_MHz": 2.08}}}, "structure": {"cell": {"a": 12.771, "b": 5.206, "c": 8.399, "beta": 97.21}, "sites": [["Cs", "2a", 0, 0, 0], ["Cs", "4i", 0.2887, 0, 0.7382], ["Ag", "2c", 0, 0, 0.5], ["P", "4i", 0.4135, 0, 0.2907], ["O", "4i", 0.326, 0, 0.395], ["O", "4i", 0.3785, 0, 0.1107], ["O", "8j", 0.0113, 0.2583, 0.6783]], "relaxed_in": "r²SCAN", "starting_structure": "a guess, made by putting other elements into another crystal's structure, and relaxing or resizing it with learned potentials"}, "ground_state": {"method": "r²SCAN", "program": "dft", "energy_above_hull_meV_per_atom": 0, "magnetic_order": "none"}, "notes_on_the_results": {"notes": ["By Löwdin's projections, O1's p orbital along the axis of Vzz holds 1.56 electrons, and the two across it 1.74 each on average; O2's p orbital along the axis of Vzz holds 1.56 electrons, and the two across it 1.73 each on average; O3's p orbital along the axis of Vzz holds 1.49 electrons, and the two across it 1.76 each on average. These counts move charge from anions to cations, so they compare only between sites with like neighbours, and to about 0.03 electron. In our tests such counts followed large changes of a gradient, but not always those of about 10%."]}, "run_times": {"this_property": ["r²SCAN single point with electric field gradients (14 atoms, 162 k-points): 10 s on 16 vCPUs (Intel Xeon).", "r²SCAN single point (14 atoms, 162 k-points): 8 s on 16 vCPUs (AMD EPYC).", "Together these used 4.8 vCPU-minutes."]}}